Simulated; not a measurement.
{"formula": "LaRuRhGa2", "space_group": "I-4m2", "property": "relaxed structure and formation energy", "method": {"name": "r²SCAN", "program": "dft", "known_error": "On alloys and other crystals with few anions or none in our tests, it missed measured formation enthalpies by 0.05 eV per atom and volumes by 1.5% on average. Its competing phases and elements may have used one too. Put on one zero, their energies agreed within 0.13 meV per atom in nine of ten, but about one magnetic run in fifty ended in another state."}, "notes": ["A learned potential took the relaxation's first steps, and DFT finished it. No distortion of lower symmetry was looked for, except any that an order of spins or orbitals brings, so the crystal may be unstable against one.", "The hull is built from a list of measured and predicted phases of these elements, in the same method. Most of those were relaxed by a learned potential and then loosely by DFT, which in a few left the potential's cell as it was.", "In our tests the cohesive energies of 22 transition metals missed by 0.4 eV per atom on average, and a compound carries its elements' errors in proportion.", "The states at the Fermi level are averaged over about 0.1 eV.", "The formation energy is relative to double hcp La, hcp Ru, fcc Rh and α-Ga.", "Our list of phases has no other structure of this formula, so none was compared."], "structure": {"cell": {"a": 4.419, "c": 9.624}, "sites": [["La", "2a", 0, 0, 0], ["Ru", "2c", 0, 0.5, 0.25], ["Rh", "2d", 0, 0.5, 0.75], ["Ga", "4e", 0, 0, 0.3638]], "relaxed_in": "r²SCAN", "before_relaxation": {"source": "a calculated one from the Alexandria database", "space_group": "I-4m2", "cell": {"a": 4.439, "c": 9.711}, "sites": [["La", "2a", 0, 0, 0], ["Ru", "2c", 0, 0.5, 0.25], ["Rh", "2d", 0, 0.5, 0.75], ["Ga", "4e", 0, 0, 0.3654]]}}, "values": {"formation_energy_eV_per_atom": -0.723, "energy_above_hull_meV_per_atom": 0, "cohesive_energy_eV_per_atom": 4.99, "band_gap_eV": 0.0, "states_at_fermi_level_per_eV_per_atom": 0.33, "unenhanced_sommerfeld_coefficient_mJ_per_K2_per_mol_of_atoms": 0.78, "density_g_per_cm3": 8.52, "volume_Å3_per_atom": 18.79, "magnetic_order": "none", "dimensions_of_bonding": 3, "is_polar": false, "nearest_neighbours_Å": {"Rh–Ga": 2.47, "Ru–Ga": 2.47, "La–Ru": 3.27}, "neighbours": {"La": "4 Ru at 3.27 Å, 4 Rh at 3.27 Å and 10 Ga (8 at 3.39 and 2 at 3.50 Å)", "Ru": "4 Ga at 2.47 Å, 4 Rh at 3.12 Å and 4 La at 3.27 Å", "Rh": "4 Ga at 2.47 Å, 4 Ru at 3.12 Å and 4 La at 3.27 Å", "Ga": "2 Ru at 2.47 Å, 2 Rh at 2.47 Å, 1 Ga at 2.62 Å and 5 La (4 at 3.39 and 1 at 3.50 Å)"}, "lowest_mixture_of_other_formulas": [{"formula": "LaRh2Ga2", "space_group": "I4/mmm", "share_of_atoms": 0.5, "formation_energy_eV_per_atom": -0.9, "structure_is_from": "OQMD"}, {"formula": "LaRuGa2", "space_group": "Pnma", "share_of_atoms": 0.4, "formation_energy_eV_per_atom": -0.643, "structure_is_from": "OQMD"}, {"formula": "Ru", "share_of_atoms": 0.1}], "energy_above_that_mixture_meV_per_atom": -16}, "notes_on_the_results": {"notes": ["The relaxed crystal is itself among the listed phases, one from Alexandria.", "No lower state came from starting with parallel or opposed spins."]}, "run_times": {"relaxation_and_ground_state": ["The learned potential PET-MAD, first guess at the structure, which DFT may not use (5 atoms): 15 s on 4 vCPUs (AMD EPYC).", "r²SCAN single point, 11 runs: from 8 s (5 atoms, 400 k-points, light settings) to 57 s (10 atoms, 216 k-points, spin-polarised, light settings) on 4 vCPUs (AMD EPYC), summing to 3.4 min.", "r²SCAN single point (10 atoms, 256 k-points, spin-polarised, light settings): 21 s on 16 vCPUs (AMD EPYC).", "r²SCAN relaxation, 2 runs (5 atoms): 19 s (400 k-points, 5 steps) and 24 s (972 k-points, 3 steps) on 4 vCPUs (AMD EPYC).", "r²SCAN single point with band energies (5 atoms, 512 k-points, bands at 210 k-points): 28 s on 4 vCPUs (AMD EPYC).", "Together these used 25 vCPU-minutes."]}}